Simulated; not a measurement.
{"formula": "PdCu5Zn4", "space_group": "C2/m", "property": "optical response and colour of a metal", "method": {"name": "r²SCAN", "program": "dft", "known_error": "In our tests on 21 metals, its reflectance near 633 nm missed the measured one by 4 percentage points in the median, but by 19 to 28 in copper, TiN and AuAl₂, and in an earlier test by 38 in VN."}, "notes": ["The spectrum is that of independent particles, without local fields or spin–orbit coupling. The free electrons' damping isn't calculated, but taken as 0.1 eV. The transitions between bands are smeared by 0.1 eV, and their lifetimes, which would smooth peaks and dips, are left out.", "A reflectance is a flat surface's at normal incidence, and the colour is that of its mirror reflection in daylight. They and ε are means over polarisations. The film is free-standing and has that mean ε, and the sunlight is AM1.5G. The sphere is far smaller than the wavelength, and a value for a range is a mean over photon energy.", "r²SCAN puts the filled d bands of Cu too high, so any transitions from them begin too low, in a true metal by some tenths of an eV.", "The lowest plasmon is taken as the first energy at which ε₁ rises through zero with an ε₂ under 2, or under 5 if that zero is sharp. The strongest peak of energy loss can lie far higher. Over 8 eV ε₁ often grazes zero, so the plasmon can be many eV wide, and another zero could have counted. Its energy hasn't been tested against measurement."], "values": {"unscreened_plasma_energy_of_free_electrons_eV": 7.87, "least_unscreened_plasma_energy_over_polarisations_eV": 7.4, "polarisation_of_plasmon_and_onset": "none, as they are those of the mean ε", "lowest_plasmon_eV": 10.96, "interband_onset_eV": null, "reflectance_percent": {"450 nm": 51, "550 nm": 65, "633 nm": 80, "650 nm": 82}, "permittivity_at_633_nm": {"ε1": -13, "ε2": 6.2}, "interband_ε2": {"0.5 eV": 66, "0.75 eV": 32, "1 eV": 19, "1.25 eV": 11, "1.5 eV": 5.7, "2 eV": 5.4, "3 eV": 8.9, "5 eV": 6.0}, "plasmonic_quality_−ε1/ε2_at_633_nm": 2.2, "colour_CIELAB": {"L*": 85, "a*": 6, "b*": 13, "C*": 15}, "sunlight_absorbed_by_an_opaque_piece_percent": 20, "daylight_through_a_10_nm_film_percent": 43, "width_of_hyperbolic_range_eV": 0.0, "absorption_of_a_small_sphere_in_water_um2_per_um3": {"400 to 700 nm": 25, "700 to 1350 nm": 1.4}, "mean_interband_ε2_from_800_to_2500_nm": 22}, "structure": {"cell": {"a": 13.397, "b": 3.701, "c": 5.233, "beta": 103.6}, "sites": [["Pd", "2a", 0, 0, 0], ["Cu", "2c", 0, 0, 0.5], ["Cu", "4i", 0.1997, 0, 0.5993], ["Cu", "4i", 0.3961, 0, 0.2045], ["Zn", "4i", 0.2004, 0, 0.1008], ["Zn", "4i", 0.4019, 0, 0.6905]], "relaxed_in": "r²SCAN", "starting_structure": "a calculated one from the Alexandria database"}, "ground_state": {"method": "r²SCAN", "program": "dft", "energy_above_hull_meV_per_atom": 26, "magnetic_order": "none"}, "notes_on_the_results": {"notes": ["The free electrons' plasma energy is 7.87 eV (8.2 along b, 8.0 at 41° from c and 7.4 at 27° from a). With the transitions between bands, the lowest plasmon lies at 10.96 eV, where the mean ε₁ rises through zero and ε₂, with the free electrons' part, is 1.9.", "Up to 8 eV, the mean ε₂ of the transitions between bands has a local peak of 8.9 at 3.1 eV. It is already over 1 at 0.3 eV, the lowest energy that is looked at, so no onset is given. A clear window, in which it stays under 1 just above the plasmon, is looked for only where the plasmon lies under 5 eV.", "At 633 nm, by axis, ε is −16 + 5.4i at 31° from a, −13 + 5.5i along b and −11 + 7.7i at 17° from c. Depending on the polarisation, the reflectance runs from 73 to 87%, a contrast of 14 points.", "The absorption of a small sphere of it in water has no strong, clear peak between 0.5 and 5 eV, but rises to 87 μm² per μm³ by 5 eV. The sphere's plasmon needs ε₁ near −3.5 and a small ε₂."]}, "run_times": {"this_property": ["r²SCAN single point with independent-particle optics (10 atoms, 540 k-points, 270-point k-mesh for the optics, 129 bands, k·p interpolation between the k-points): 67 s on 16 vCPUs (AMD EPYC)."]}}